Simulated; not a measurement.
{"formula": "Tl2TeI6", "space_group": "P2_1/c", "property": "relaxed structure and ground state", "method": {"name": "PBEsol", "program": "VASP 6.6.1", "in_general": "The crystal is relaxed with density functional theory in VASP, a plane-wave PAW code, using PBEsol, a GGA functional, with spin. DFT starts from a learned potential's guess (PET-MAD or PET-OMat) where that lies near the starting structure, and from the starting structure too where the guess goes far. A few collinear magnetic orders are tried wherever a moment survives, and the relaxation keeps the starting symmetry unless such an order lowers it. All this is at 0 K, for perfectly ordered crystals, without zero-point energy, spin–orbit coupling, a Hubbard U or long-range dispersion forces. VASP gives the energies, forces and stresses, and our own optimiser moves the atoms and the cell, with the stress corrected for the finite cutoff.", "caveats": ["Spin–orbit coupling, which is left out, may narrow this gap. In our tests on 202 insulators with thallium, pooled over methods from PBE and r²SCAN to hybrids and G₀W₀, it took 0.15 eV off the gap in the median, and up to 1.0."]}, "values": {"volume_Å3_per_atom": 38.98, "density_g_per_cm3": 6.14, "formation_energy_eV_per_atom": -0.35, "band_gap_eV": 1.41, "least_direct_gap_eV": 1.54, "magnetic_order": "none"}, "structure": {"cell": {"a": 7.602, "b": 8.379, "c": 13.304, "beta": 124.12}, "sites": [["Tl", "4e", 0.2864, 0.1007, 0.752], ["Te", "2a", 0, 0, 0], ["I", "4e", 0.167, 0.0079, 0.2598], ["I", "4e", 0.2282, 0.6968, 0.0409], ["I", "4e", 0.3654, 0.1887, 0.0457]], "relaxed_in": "PBEsol", "starting_structure": "a measured one from the Crystallography Open Database", "before_relaxation": {"space_group": "P2_1/c", "cell": {"a": 7.765, "b": 8.174, "c": 13.756, "beta": 124.2}, "sites": [["Tl", "4e", 0.2902, 0.0815, 0.7551], ["Te", "2a", 0, 0, 0], ["I", "4e", 0.1817, 0.0024, 0.2526], ["I", "4e", 0.2366, 0.7084, 0.025], ["I", "4e", 0.3555, 0.1926, 0.0439]]}}, "measured": ["Measured at an unlisted temperature: a = 7.765 Å, b = 8.174 Å, c = 13.756 Å and β = 124.20° (Journal of Alloys and Compounds 367, 115, 2004; COD 1533514). The relaxed volume is 2.9% smaller. In the measured cell, the relaxed fractional coordinates put every atom within 0.28 Å of its measured place."], "notes_on_the_results": {"notes": ["Relaxed Tl₂TeI₆: space group P2_1/c, 18 atoms in the primitive cell, 38.98 Å³ per atom, 6.14 g/cm³", "Neighbours: Tl has 8 I at 3.42 to 3.75 Å [1 more I at 4.34 Å]. Te has 6 I (2 at 2.94 and 4 at 2.95 Å) [TeI₆ octahedron]. I1 has 1 Te at 2.94 Å and 2 Tl at 3.42 and 3.48 Å. I2 has 1 Te at 2.95 Å and 3 Tl (1 at 3.56, 1 at 3.59 and 1 at 3.75 Å). I3 has 1 Te at 2.95 Å and 3 Tl (1 at 3.48, 1 at 3.59 and 1 at 3.68 Å).", "DFT ends in this structure both from the starting structure and from a learned potential's guess.", "Formation energy: −0.350 eV per atom, from hcp Tl (space group P6_3/mmc), trigonal Te (space group P3_121) and solid I₂ (space group Cmce).", "Magnetism: no moments survive from a start with parallel spins.", "Band gap (PBEsol): 1.41 eV, indirect, from a point near k = (0.05, 0.23, −0.21) to the zone-boundary point k = (0.5, 0, 0). The least direct gap is 1.54 eV, at the zone-boundary point k = (0.5, 0, 0). Spin–orbit coupling, which is left out, may narrow this gap. In our tests on 202 insulators with thallium, pooled over methods from PBE and r²SCAN to hybrids and G₀W₀, it took 0.15 eV off the gap in the median, and up to 1.0. Here k is in the reciprocal axes of the conventional cell."]}, "run_times": {"this_calculation": ["VASP, PBEsol single point, 2 runs (18 atoms, 8 k-points, spin-polarised, light settings): 51 s to 1.8 min each on 32 vCPUs.", "The learned potential PET-OMat, finite-difference Hessian to precondition DFT's relaxation, 4 runs (18 atoms): 8 to 11 s each on 4 vCPUs (AMD EPYC), summing to 37 s.", "VASP, PBEsol relaxation, 4 runs (18 atoms): from 2.5 min (8 k-points, 4 steps) to 4.4 min (4 k-points, 7 steps) on 32 vCPUs (AMD EPYC), summing to 14 min.", "VASP, PBEsol single point with band energies (18 atoms, 18 k-points, bands at 93 k-points): 4.7 min on 32 vCPUs (AMD EPYC).", "Together these used 11 vCPU-hours."]}}